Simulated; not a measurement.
{"formula": "Li3P", "space_group": "P6_3/mmc", "property": "point defect", "of": {"defect": "Li vacancy", "site": ["Li", "4f", "1/3", "2/3", 0.5843]}, "method": {"name": "HSE06 supercell at one k-point, with the atoms held where r²SCAN left them after a search in PBEsol, and corrected for its size", "program": "VASP 6.6.1, with our DFT code for the band gap and the permittivities, and pydefect 0.10.1 for the correction"}, "notes": ["A shallow level's depth isn't the hybrid's own, since the model takes its mass and permittivity from the study in r²SCAN."], "caution": "Some of these results are doubtful; see the notes after them.", "values": {"host_band_gap_eV": 1.3, "stable_charges": [0, -1], "transition_levels": [{"charges": "0/-1", "above_valence_band_eV": 0.13, "below_conduction_band_eV": 1.17, "kind": "shallow acceptor"}]}, "structure": {"cell": {"a": 4.229, "c": 7.557}, "sites": [["Li", "2b", 0, 0, 0.25], ["Li", "4f", "1/3", "2/3", 0.5843], ["P", "2c", "1/3", "2/3", 0.25]], "relaxed_in": "r²SCAN", "starting_structure": "a measured one from the Crystallography Open Database"}, "ground_state": {"method": "r²SCAN", "program": "our DFT code", "energy_above_hull_meV_per_atom": 0, "magnetic_order": "none"}, "notes_on_the_results": {"notes": ["Charges from +1 to −1 were calculated, in a supercell of 64 atoms whose images lie 10.5 Å apart. There, at one mean-value k-point, away from Γ, VASP relaxed ten defect structures with PBEsol, and then, with r²SCAN, the best at each charge that the defect held. A relaxation stops, often at its first step in the second functional, once it is predicted to gain under 4 meV more in the first or 8 meV in the second, and that gain is counted. One that runs out of steps may have up to 50 meV left. The size correction (after Kumagai and Oba) uses a static permittivity of 10.9 to 11.0 by axis. Of two sites it is on the one that is lowest at a charge of −1, by 0.26 eV in PBEsol. Its other charges were started only there, and on another site its levels may differ.", "VASP then ran HSE06 on two of the defect's structures and on the perfect cell, with the atoms held. Those are the states that were stable in r²SCAN or might become so, and the hybrid hasn't tested any other charge. The valence-band top is the perfect cell's highest level, moved by r²SCAN's step from its k-point to the true top, and the gap of 1.3 eV is HSE06's by our DFT code.", "As the Fermi level rises through the gap, the defect's charge goes from 0 to −1. (0/−1) is shallow: no deeper state of its hole was found, and a hydrogen-like model with a calculated band mass of 1.2 free-electron masses binds it by roughly 0.13 eV. No positive state was found to be stable in the gap.", "Counting from the valence-band top, the study from r²SCAN's energies, in the same gap, has (0/−1) shallow, about 0.13 eV from the valence-band top by a hydrogen-like model.", "At a charge of −1, its 7 nearest Li (at first 2.50 to 2.75 Å away) move about 0.25 Å inwards, and its 4 nearest P (at first 2.53 to 2.74 Å away) move about 0.1 Å outwards.", "In HSE06 some of the charge is in a band at a charge of 0, so that state is left out.", "These further numbers aren't settled. A state at a charge of 0 isn't counted, since some of the charge is in a band. If it is counted, then by HSE06's own states, at 0 and −1, (0/−1) lies 0.18 eV above the valence-band top. The energy of so spread a hole depends on the cell. At its one k-point, the perfect crystal's highest filled level lies 0.19 eV below the valence-band top, and the hole gains up to 0.14 eV by exchange with itself.", "The remaining notes are on the crystal's structure and ground state.", "Learned potentials relaxed some other structures of this formula and put them higher, and DFT didn't calculate them, so one may still be lower.", "At its size, the gap in r²SCAN is typically 20 to 40% too narrow, by our tests, and can be under half the real one."], "on_the_method": {"known_error": "This sort of defect wasn't checked systematically, but donors' levels deeper than 0.1 eV were 0.3 eV from measured ones on average, and anion vacancies' 0.5 eV."}}, "run_times": {"this_property": ["Our DFT code, r²SCAN single point (8 atoms, 108 k-points): 4 s on 4 vCPUs (Intel Xeon).", "Our DFT code, HSE06 single point with band energies (8 atoms, 196 k-points, bands at 2 k-points): 25 s on 16 vCPUs (Intel Xeon).", "Our DFT code, r²SCAN single point with band energies (8 atoms, 196 k-points, bands at 4 k-points): 6 s on 4 vCPUs (Intel Xeon).", "Our DFT code, r²SCAN DFPT Γ-point phonons, permittivity and Born charges with their ground state (8 atoms, 196 k-points, further k-points of its own for the field's response): 17 s on 16 vCPUs (Intel Xeon).", "pydefect, finite-size charge corrections, 10 runs: 2 to 4 s each on 4 vCPUs, summing to 34 s.", "Its runs, timed or not, include those on the perfect crystal, and the semilocal search for the defect's structures."]}}